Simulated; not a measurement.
{"formula": "AgNpO2(SeO3)", "space_group": "P-1", "property": "magnetic ground state among collinear orders", "method": {"name": "r²SCAN+U (U = 1 eV on Np)", "program": "dft", "known_error": "Our tests don't give its error for the magnetic order of a compound of Np or Pu, and it can choose the wrong order, or give one to a crystal that really has none."}, "notes": ["The moments are spins alone, and a site's is that within a sphere whose radius is about 0.4 of its atom's shortest bond.", "A label such as Np1 counts that element's sites, in the structure's order.", "The values with spin–orbit coupling rest on a further run, with no atom moved and the spins started along c. All the others leave it out. A small change in an actinide's spin doesn't show that the coupling matters little.", "The moments on neptunium are the spins alone, without the orbital moment, which opposes the spin and is usually as large or larger. The real moments on neptunium, and their order, may be quite different, or they may vanish.", "With spin–orbit coupling a gap in r²SCAN+U is usually too narrow, so it needn't be nearer the real one than the gap without."], "caution": "Some of these results are doubtful; see the notes after them.", "values": {"magnetic_order": "ferromagnetic", "kind_of_order_is_decided_in_this_method": true, "net_moment_μB_per_formula_unit": 2.0, "magnetisation_T": 0.2, "site_moments_μB": {"Np1": 1.62, "Np2": 1.61, "O7": -0.09, "O8": -0.09, "O9": -0.09, "O10": -0.1}, "with_spin_orbit": {"sizes_of_spin_moments_μB": {"Np": 1.51}, "net_spin_moment_μB_per_formula_unit": 1.89}, "without_it_on_the_same_k_points": {"sizes_of_spin_moments_μB": {"Np": 1.62}, "net_spin_moment_μB_per_formula_unit": 2.0}, "list_of_orders": [{"order": "spins opposed in none of the Np1–Np2 pairs at 4.22 Å, none at 4.25 Å, all at 4.29 Å and all of the Np1–Np1 pairs at 6.35 Å", "energy_meV_per_magnetic_atom": -0.8}, {"order": "spins opposed in none of the Np1–Np2 pairs at 4.22 Å, none at 4.25 Å, all at 4.29 Å and half of the Np1–Np1 pairs at 6.35 Å", "energy_meV_per_magnetic_atom": -0.6}, {"order": "spins opposed in none of the Np1–Np2 pairs at 4.22 Å, none at 4.25 Å, none at 4.29 Å and half of the Np1–Np1 pairs at 6.35 Å", "energy_meV_per_magnetic_atom": -0.6}, {"order": "parallel spins", "energy_meV_per_magnetic_atom": 0}, {"order": "spins opposed in none of the Np1–Np2 pairs at 4.22 Å, all at 4.25 Å, none at 4.29 Å and half of the Np1–Np1 pairs at 6.35 Å", "energy_meV_per_magnetic_atom": 0.2}]}, "structure": {"cell": {"a": 7.157, "b": 8.39, "c": 8.369, "alpha": 89.42, "beta": 77, "gamma": 76.95}, "sites": [["Ag", "2i", 0.1089, 0.0974, 0.1024], ["Ag", "2i", 0.1893, 0.0228, 0.5038], ["Np", "2i", 0.3827, 0.2842, 0.7637], ["Np", "2i", 0.495, 0.7575, 0.7573], ["Se", "2i", 0.0921, 0.6319, 0.6169], ["Se", "2i", 0.1515, 0.7156, 0.1556], ["O", "2i", 0.0859, 0.1782, 0.7737], ["O", "2i", 0.1095, 0.5162, 0.7806], ["O", "2i", 0.1476, 0.2555, 0.3291], ["O", "2i", 0.1996, 0.7854, 0.6591], ["O", "2i", 0.2172, 0.8315, 0.9894], ["O", "2i", 0.261, 0.7905, 0.2901], ["O", "2i", 0.3606, 0.2622, 0.9898], ["O", "2i", 0.41, 0.3002, 0.5381], ["O", "2i", 0.4789, 0.9815, 0.723], ["O", "2i", 0.4952, 0.4634, 0.2176]], "relaxed_in": "r²SCAN+U (U = 1 eV on Np)", "starting_structure": "a measured one from the Crystallography Open Database"}, "ground_state": {"method": "r²SCAN+U", "program": "dft", "energy_above_hull_meV_per_atom": 0}, "notes_on_the_results": {"notes": ["By their coarse meshes of k-points, the list's energies can be several meV off.", "The pairs that O bridges at over 140° are Np–O–Np at 4.25 Å (163°).", "This is the lowest state found from 36 collinear starts. The list's distances and energies, per Np, are from rougher runs with fewer k-points, on the structure relaxed from parallel spins. With the full k-points, and relaxed only where that promised a gain, the best other state lies 0.8 meV per Np higher. The list leaves out further states, from +0.1 up.", "The electrons with a U may settle in several states, and this is the lowest that a search found in this cell.", "The ground state's band edges weren't searched for again with spin–orbit coupling, so its gap with that may be too wide."]}}